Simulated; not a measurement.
{"formula": "Mg8Ga2Sn", "space_group": "C2/m", "property": "plasma frequency and Fermi velocity", "method": {"name": "r²SCAN", "program": "The DFT code and BoltzTraP2 26.3.1", "known_error": "In our tests on 28 metals, its plasma frequencies missed the measured ones by 13% in the median and were mostly too high, most of all in the magnets Fe and FeSn, at 1.7 and 2.6 times the measured."}, "notes": ["BoltzTraP2 interpolated the bands from 684 irreducible k-points. The sums over the Fermi surface are at 300 K, without spin–orbit coupling. The plasma frequency is Drude's, unscreened. All electrons are taken to have one mean free path λ, which isn't calculated. Correlations that make electrons heavier are left out."], "values": {"plasma_frequency_eV": 5.2, "rms_fermi_velocity_1e5_m_per_s": 9.07, "resistivity_times_mean_free_path_1e-16_ohm_m2": 17.2, "lowest_plasma_frequency_eV": 5.03, "highest_plasma_frequency_eV": 5.41, "resistivity_times_mean_free_path_along_best_axis_1e-16_ohm_m2": 16.0, "resistivity_times_mean_free_path_along_worst_axis_1e-16_ohm_m2": 18.3}, "structure": {"cell": {"a": 16.205, "b": 4.551, "c": 6.966, "beta": 114.25}, "sites": [["Mg", "4i", 0.0953, 0, 0.4676], ["Mg", "4i", 0.1744, 0, 0.9377], ["Mg", "4i", 0.3114, 0, 0.7174], ["Mg", "4i", 0.4704, 0, 0.2421], ["Ga", "4i", 0.3172, 0, 0.3238], ["Sn", "2a", 0, 0, 0]], "relaxed_in": "r²SCAN", "starting_structure": "a calculated one from the Alexandria database"}, "ground_state": {"method": "r²SCAN", "program": "dft", "energy_above_hull_meV_per_atom": 52, "magnetic_order": "none"}, "notes_on_the_results": {"notes": ["The plasma frequency is 5.41 eV at 12° from the normal to the ab plane, 5.15 at 12° from a and 5.03 along b, with a root mean square of 5.20. On their own k-mesh, these sums have 0.27 states per eV and atom at the Fermi level.", "The resistivity times λ is 16.0 × 10⁻¹⁶ Ω m² at 10° from the normal to the ab plane, 17.4 at 10° from a and 18.3 along b, with a harmonic mean of 17.2."]}, "run_times": {"this_property": ["r²SCAN single point with band energies, 5 runs (11 atoms, 192 k-points): from 8 s (bands at 94 k-points) to 22 s (bands at 684 k-points) on 16 vCPUs (AMD EPYC), summing to 72 s.", "BoltzTraP2, band interpolation and Boltzmann transport, 3 runs (11 atoms, 8 bands): from 13 s (684 irreducible k-points) to 14 s (257 irreducible k-points) on 4 vCPUs (AMD EPYC), summing to 41 s.", "Together these used 22 vCPU-minutes."]}}